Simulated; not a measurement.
{"formula": "MnGeF6", "space_group": "R-3", "property": "magnetic ordering temperature, exchange couplings and magnons", "method": {"name": "r²SCAN+U (U = 1.7 eV on Mn) fit to collinear orders' energies, with a classical Monte Carlo", "program": "The DFT code and UppASD 6.0.2", "known_error": "On oxides and fluorides with a U it was mostly too low, and came within a quarter of the measured ordering temperature for 7 of 9 in our first test but only 1 of 11 in a second, where it gave 0.1 to 2 times the measured one, and it was far too high for a ferromagnetic iodide."}, "notes": ["These values belong to the calculated collinear order, which may well not be the real one, and another order would have others.", "The couplings are from the energies of collinear orders, with the relaxed crystal held. 18 runs were made, in cells of up to 32 atoms. The k-meshes have 24 to 60 points.", "The model leaves out anisotropy, which can hold a collinear order against a small gain.", "The Curie–Weiss temperature is much rougher than an ordering temperature, and can have the wrong sign where couplings compete.", "A coupling's neighbours are the number of such pairs that an atom of its first site has, on average.", "With the same couplings, quantum spins S would have mean-field and Curie–Weiss temperatures (S + 1)/S times as large as these classical ones.", "With a U the couplings and magnons may still be too strong. Classical spins order too low, which can hide that in the temperature.", "The remaining notes are on the crystal's structure and ground state.", "In our tests on five chlorides and bromides, the gap in r²SCAN with a U was up to 1.5 eV too narrow. We have tested no fluoride, whose gap may be several eV too narrow.", "r²SCAN+U can choose the wrong magnetic order, or give one to a crystal that really has none."], "caution": "Some of these results are doubtful; see the notes after them.", "values": {"neel_temperature_K": null, "mean_field_temperature_K": null, "curie_weiss_temperature_K": -10, "model_keeps_the_order": false, "magnon_bandwidth_meV": null, "mean_spins_with_what_they_induce_μB": {"Mn": 5.0}, "chief_couplings": [{"pair": "Mn–Mn", "distance_Å": 5.08, "neighbours": 6, "spins": "67% opposed", "J_meV": -0.15}, {"pair": "Mn–Mn", "distance_Å": 5.42, "neighbours": 6, "spins": "67% opposed", "J_meV": -0.29}, {"pair": "Mn–Mn", "distance_Å": 7.43, "neighbours": 6, "spins": "parallel", "J_meV": 0.0}, {"pair": "Mn–Mn", "distance_Å": 8.8, "neighbours": 6, "spins": "67% opposed", "J_meV": 0.0}]}, "structure": {"cell": {"a": 5.083, "c": 13.656}, "sites": [["Mn", "3a", 0, 0, 0], ["Ge", "3b", 0, 0, 0.5], ["F", "18f", 0.0312, 0.3927, 0.243]], "relaxed_in": "r²SCAN+U (U = 1.7 eV on Mn)", "starting_structure": "a calculated one from the Alexandria database"}, "ground_state": {"method": "r²SCAN+U", "program": "dft", "energy_above_hull_meV_per_atom": 0, "magnetic_order": "antiferromagnetic"}, "notes_on_the_results": {"notes": ["They are fitted to E = −Σ J e·e over pairs of unit vectors, so a positive J favours parallel spins. There are 6 couplings, out to 9.0 Å, which take in those of longer bonds. Of the couplings, 2 are too small to tell from none, and taken as none. The fit misses the energies by 0.00 meV per spin, where those energies span 1.8 meV per spin.", "All of one atom's couplings add up to: Mn +0.92 meV. In such a sum each counts as positive where it favours this order. In the model, parallel spins lie 1.8 meV per spin above this order, with the structure held.", "Cooled in UppASD, the model ends in a spiral or canted state, 0.05 meV per spin below this order. That gain is 10.4% of the cooled state's energy. In that state the Mn–Mn pairs at 5.08 Å that are opposed in this order have a mean cosine of −0.39, and the Mn–Mn pairs at 5.42 Å that are parallel in this order have a mean cosine of −0.14.", "In a classical Monte Carlo (UppASD) the cooled state orders at 1.4 K, against 4.0 K in mean field. Since that state isn't the collinear order that was calculated, neither of its temperatures is given as a value. In one direction the order has next to no stiffness, so the Monte Carlo's figure depends much on the shape of the sample that was simulated, and isn't given as a value."]}, "run_times": {"this_property": ["r²SCAN+U single point, 16 runs (spin-polarised): from 5 s (32 atoms, 24 k-points) to 13 s (32 atoms, 30 k-points) on 16 vCPUs (AMD EPYC), summing to 2.5 min.", "r²SCAN+U single point, 2 runs (16 atoms, 49 k-points, spin-polarised): 9 to 11 s each on 4 vCPUs (AMD EPYC).", "UppASD, classical Heisenberg Monte Carlo temperature scan with the model's ground state (2 spins and 24 couplings per cell, supercells of some thousands of spins): 44 s on 16 vCPUs (AMD EPYC).", "Together these used 54 vCPU-minutes."]}}